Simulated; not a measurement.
{"formula": "Cu2InAlTe4", "space_group": "I-4", "property": "point defect", "of": {"defect": "Sn on In's site"}, "method": {"name": "HSE06 supercell at one k-point, with the atoms held where r²SCAN+rVV10 left them after a search in PBEsol, and corrected for its size", "program": "VASP 6.6.1, with our DFT code for the band gap and the permittivities, and pydefect 0.10.1 for the correction", "known_error": "Twenty donors' levels were 0.13 eV from measured ones on average, but the eight deeper than 0.1 eV were 0.3 off and the worst 1.2."}, "notes": ["Charges from +1 to −1 were calculated, in a supercell of 48 atoms whose images lie 11.4 Å apart. There, at one mean-value k-point, away from Γ, VASP relaxed nine defect structures with PBEsol, and then, with r²SCAN+rVV10, the best at each charge that the defect held. A relaxation stops, often at its first step in the second functional, once it is predicted to gain under 4 meV more in the first or 8 meV in the second, and that gain is counted. One that runs out of steps may have up to 50 meV left. The size correction (after Kumagai and Oba) uses a static permittivity of 11.6 to 11.9 by axis.", "Only the nearest neighbours are listed, so longer bonds may be left out.", "The remaining notes are on the crystal's structure and ground state.", "r²SCAN+rVV10 puts Cu's and Ag's filled d levels too high, so such a compound's gap is typically 0.6 to 1.1 eV too narrow, and can close.", "With spin–orbit coupling a gap in r²SCAN+rVV10 is usually too narrow, so it needn't be nearer the real one than the gap without."], "caution": "Some of these results are doubtful; see the notes after them.", "structure": {"cell": {"a": 6.106, "c": 12.182}, "sites": [["Cu", "2a", 0, 0, 0], ["Cu", "2c", 0, 0.5, 0.25], ["In", "2b", 0, 0, 0.5], ["Al", "2d", 0, 0.5, 0.75], ["Te", "8g", 0.2286, 0.2372, 0.1303]], "relaxed_in": "r²SCAN+rVV10", "starting_structure": "a calculated one, made by putting other elements into a structure from the Materials Project or the Crystallography Open Database and relaxing it with the learned potential PET-OMat"}, "values": {"host_band_gap_eV": 1.55, "stable_charges": [1, 0, -1], "transition_levels": [{"charges": "+1/0", "above_valence_band_eV": 0.82, "below_conduction_band_eV": 0.73}, {"charges": "0/-1", "above_valence_band_eV": 1.15, "below_conduction_band_eV": 0.4}]}, "ground_state": {"method": "r²SCAN+rVV10", "program": "our DFT code", "energy_above_hull_meV_per_atom": 2, "magnetic_order": "none"}, "notes_on_the_results": {"notes": ["VASP then ran HSE06 on three of the defect's structures and on the perfect cell, with the atoms held. Those are the states that were stable in r²SCAN or might become so, and the hybrid hasn't tested any other charge. The valence-band top is the perfect cell's highest level, moved by r²SCAN's step from its k-point to the true top, and the gap of 1.5 eV is HSE06's by our DFT code. These values leave out spin–orbit coupling, which narrows the ground state's gap by 0.18 eV.", "As the Fermi level rises through the gap, the defect's charge goes from +1 to 0, then −1. (+1/0) lies 0.82 eV above the valence-band top and 0.73 eV below the conduction-band bottom. (0/−1) lies 1.15 eV above the valence-band top and 0.40 eV below the conduction-band bottom.", "Counting from the valence-band top, the study from r²SCAN+rVV10's energies, in the same gap, has (+1/0) at 0.80 eV; (0/−1) at 1.17 eV.", "At a charge of +1, it has 4 Te at 2.81 Å, where In had 4 Te at 2.80 Å. At a charge of 0, with one unpaired electron and 78% of the atoms' spin on one Sn and four Te, it has 4 Te at 2.90 Å, where In had 4 Te at 2.80 Å. At a charge of −1, it has 4 Te at 3.01 Å, where In had 4 Te at 2.80 Å, and lies 0.3 Å off the site.", "Not every starting structure settled in the search for a distortion that traps an electron at a charge of +1, so a lower state at a charge of 0 may have been missed."]}, "run_times": {"this_property": ["Our DFT code, r²SCAN single point, 2 runs (8 atoms): 8 s (4×4×4 k-mesh) and 15 s (200 k-points) on 4 vCPUs (AMD EPYC).", "Our DFT code, r²SCAN single point with band energies, 3 runs (8 atoms): from 12 s (4×4×4 k-mesh, bands at 23 k-points) to 22 s (4×4×4 k-mesh, bands at 62 k-points) on 4 vCPUs (AMD EPYC), summing to 46 s.", "Our DFT code, HSE06 single point with band energies (8 atoms, 75 k-points, bands at 2 k-points): 67 s on 16 vCPUs (AMD EPYC).", "Our DFT code, r²SCAN DFPT Γ-point phonons, permittivity and Born charges with their ground state (8 atoms, 5×5×5 k-mesh, 7×7×7 k-mesh for the density and further k-points of its own for the field's response): 89 s on 16 vCPUs (AMD EPYC).", "pydefect, finite-size charge corrections, 13 runs: 2 to 3 s each on 4 vCPUs, summing to 29 s.", "Its runs, timed or not, include those on the perfect crystal, and the semilocal search for the defect's structures."]}}